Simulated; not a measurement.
{"formula": "W2MnNi9", "space_group": "P4/mmm", "property": "magnetic ground state among collinear orders", "method": {"name": "r²SCAN", "program": "dft", "known_error": "On metals of V to Ni other than oxides and halides in our tests, it told rightly whether a magnet has a net moment or is an antiferromagnet in 82 of 96, made strong magnets' net moments 14% too large on average, and gave moments to 13 of 22 that have no magnetic order. Its competing phases and elements may have used any of our builds. Put on one zero, their energies agreed within 0.13 meV per atom in nine of ten, but about one magnetic run in fifty ended in another state."}, "notes": ["The moments are spins alone, and a site's is that within a sphere whose radius is about 0.4 of its atom's shortest bond.", "A label such as Ni1 counts that element's sites, in the structure's order.", "The values with spin–orbit coupling rest on a further run, with no atom moved and the spins started along c. All the others leave it out.", "The polarisation is averaged over about 0.1 eV.", "Moments that are too large can reverse the polarisation's sign, as they do in iron.", "In our tests r²SCAN made most magnetic metals' net moments too large, a few by over half. A weak moment can be several times too large, and even a large one may not be real."], "caution": "Some of these results are doubtful; see the notes after them.", "structure": {"cell": {"a": 3.584, "c": 10.798}, "sites": [["W", "2g", 0, 0, 0.3271], ["Mn", "1a", 0, 0, 0], ["Ni", "1c", 0.5, 0.5, 0], ["Ni", "2e", 0, 0.5, 0.5], ["Ni", "2h", 0.5, 0.5, 0.3356], ["Ni", "4i", 0, 0.5, 0.1683]], "relaxed_in": "r²SCAN", "starting_structure": "a calculated one from the Alexandria database"}, "values": {"magnetic_order": "ferromagnetic", "kind_of_order_is_decided_in_this_method": true, "net_moment_μB_per_formula_unit": 7.0, "magnetisation_T": 0.59, "site_moments_μB": {"W": 0.3, "Mn": 3.81, "Ni1": 0.57, "Ni2": 0.21, "Ni3": 0.11, "Ni4": 0.3}, "spin_polarisation_at_fermi_level_percent": 77, "with_spin_orbit": {"sizes_of_spin_moments_μB": {"W": 0.27, "Mn": 3.81, "Ni": {"from": 0.1, "to": 0.57}}, "net_spin_moment_μB_per_formula_unit": 6.83}, "without_it_on_the_same_k_points": {"sizes_of_spin_moments_μB": {"W": 0.31, "Mn": 3.81, "Ni": {"from": 0.11, "to": 0.58}}, "net_spin_moment_μB_per_formula_unit": 7.1}, "list_of_orders": [{"order": "parallel spins", "energy_meV_per_magnetic_atom": 0}, {"order": "spins opposed in none of the Mn–Mn pairs at 3.58 Å, none at 5.07 Å and half at 10.80 Å", "energy_meV_per_magnetic_atom": 7.9}, {"order": "spins opposed in none of the Mn–Mn pairs at 3.58 Å, none at 5.07 Å and all at 10.80 Å", "energy_meV_per_magnetic_atom": 16.4}, {"order": "spins opposed in half of the Mn–Mn pairs at 3.58 Å, half at 5.07 Å and all at 10.80 Å", "energy_meV_per_magnetic_atom": 65}, {"order": "spins opposed in all of the Mn–Mn pairs at 3.58 Å, none at 5.07 Å and all at 10.80 Å", "energy_meV_per_magnetic_atom": 96}]}, "ground_state": {"method": "r²SCAN", "program": "dft", "energy_above_hull_meV_per_atom": 96}, "notes_on_the_results": {"notes": ["By their coarse meshes of k-points, the list's energies can be several meV off.", "This is the lowest state found from nine collinear starts. The list's distances and energies, per magnetic atom, are from rougher runs with fewer k-points, on the structure relaxed from parallel spins. With the two compared states relaxed and with the full k-points, the best other state of short period (spins opposed in none of the pairs at 3.58 Å, none at 5.07 Å and all at 10.80 Å) lies 16.3 meV per magnetic atom higher. An order that turns over less often, as with two layers up and two down, or unevenly, as with one spin in four, lies closer to parallel spins, at +8.2 meV per magnetic atom with the full k-points, but isn't counted as the best other state. The list leaves out further states, from +76 up. The atoms that count as magnetic here are all of the Mn and 1/9 of the Ni."]}}